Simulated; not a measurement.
{"material": "amorphous Ga₀.₅Y₀.₅O₁.₂₉N₀.₁₄ on GaN", "family": "amorphous insulators on GaN and silicon carbide", "design": {"channel": "GaN", "host": "Ga", "guest": "Y", "share": 0.5, "nitrogen": 0.1}, "what": "one periodic stack of amorphous Ga₀.₅Y₀.₅O₁.₂₉N₀.₁₄ and GaN(0001), with two interfaces", "formula": "Ga144Y24H18N128O69", "method": "Quenched from the melt with the learned potential PET-MAD, and partly relaxed in r²SCAN with the channel's inner planes held. The barriers use this stack's line-up, HSE06 edges for the channel, and dielectric-dependent PBE0 edges for the vibrating glass. The channel is two mirrored halves, whose backs are capped with hydrogen and face each other across a gap.", "check_against_measurements": {"summary": "Barriers for holes were compared with 18 photoemission values from three groups, mostly of simple oxides on GaN. A change of insulator within one group's values was 0.63 eV off, against 1.03 eV for predicting no change, but among the metal oxides alone it was hardly better than predicting no change. Barriers for electrons failed the same check (1.6 eV off, no better than no change), and oxynitrides, the interface's own dipole and the other properties are unchecked.", "properties": {"barrier for holes": {"bar": "missed, with an error in a change of 0.63 eV, where 0.5 was allowed and predicting no change gives 1.03", "least_change_taken_as_resolved": "0.65 eV"}}, "failed": {"barrier for electrons": "an error in a change of 1.63 eV, against a bar of 0.50 and 1.60 for predicting no change"}}, "known_limit": "Against 12 measured cases on GaN and SiC, ten of this method's conduction edges were within about 0.8 eV, as often high as low. MgO's was about 3 eV too low, and that of an oxide of Al and Ti 1.5 eV too high. So a change in the barrier for electrons between insulators was no better than predicting none.", "caveats": ["By our own rule, a cell is partly crystallised if its cations' strongest Bragg peak is over half a perfect crystal's. Glassy ones have 0.15 to 0.4 of it, and some lie between.", "The hybrid's gaps of these glasses can miss those of real films by about 2 eV either way. Silica's is 9.9 eV against a measured 8.9 (Afanas'ev and Stesmans, 2000), and MgO's barriers on GaN are 2.3 eV for holes and 0.1 for electrons, against a measured 1.2 and 2.8 (Supardan and colleagues, 2019)."], "against_photoemission": "This very pair wasn't compared. In the check's Ga₂O₃ on GaN, the insulator's conduction edge over the channel's valence edge is 0.38 eV below one group's measured value, and the barrier for holes is within 0.1 eV of one group's measured value. Nitrogen moves the valence edge, and this design may miss by another amount.", "quench_ps": 13.8, "partly_crystallised": false, "strongest_bragg_peak_of_the_cations": 0.186, "barriers_ev": {"electrons": 0.874, "holes": 0.718}, "r2scan_gap_at_one_k_point_ev": 2.314, "largest_force_left_ev_angstrom": 0.075, "structure_from_learned_potential": {"lattice_angstrom": [[9.567, 5.524, 0.0], [-9.567, 5.524, 0.0], [0.0, 0.0, 47.171]], "sites_fractional": [["Ga", 0.0004, 0.4958, 0.591], ["Ga", 0.1665, 0.8302, 0.5962], ["Ga", 0.9992, 0.9979, 0.5964], ["Ga", 0.166, 0.3323, 0.5954], ["Ga", 0.3312, 0.666, 0.5958], ["Ga", 0.3274, 0.1591, 0.5915], ["Ga", 0.4951, 0.4965, 0.5937], ["Ga", 0.6669, 0.828, 0.5933], ["Ga", 0.5041, 0.9974, 0.5957], ["Ga", 0.6624, 0.3341, 0.5962], ["Ga", 0.8332, 0.6644, 0.5938], ["Ga", 0.8344, 0.1661, 0.5945], ["N", 0.1671, 0.6671, 0.5806], ["N", 0.3347, 0.9926, 0.5818], ["N", 0.1615, 0.1643, 0.5807], ["N", 0.3296, 0.4996, 0.5811], ["N", 0.5002, 0.8307, 0.5813], ["N", 0.4969, 0.3297, 0.5806], ["N", 0.6653, 0.6609, 0.5809], ["N", 0.8338, 0.9983, 0.5812], ["N", 0.6658, 0.1682, 0.5825], ["N", 0.8295, 0.4957, 0.581], ["N", 0.0018, 0.8331, 0.5818], ["N", 0.9996, 0.3283, 0.5803], ["Ga", 0.1678, 0.6678, 0.5396], ["Ga", 0.3336, 0.9979, 0.5399], ["Ga", 0.165, 0.1664, 0.5397], ["Ga", 0.3323, 0.5, 0.5399], ["Ga", 0.4997, 0.8328, 0.5399], ["Ga", 0.5003, 0.3333, 0.5395], ["Ga", 0.6664, 0.6659, 0.5395], ["Ga", 0.8341, 0.0001, 0.5399], ["Ga", 0.6664, 0.1671, 0.5404], ["Ga", 0.832, 0.4991, 0.5395], ["Ga", 0.001, 0.8341, 0.5402], ["Ga", 0.0002, 0.3319, 0.5393], ["N", 0.0, 0.5, 0.5262], ["N", 0.1667, 0.8333, 0.5262], ["N", 0.0, 0.0, 0.5262], ["N", 0.1667, 0.3333, 0.5262], ["N", 0.3333, 0.6667, 0.5262], ["N", 0.3333, 0.1667, 0.5262], ["N", 0.5, 0.5, 0.5262], ["N", 0.6667, 0.8333, 0.5262], ["N", 0.5, 0.0, 0.5262], ["N", 0.6667, 0.3333, 0.5262], ["N", 0.8333, 0.6667, 0.5262], ["N", 0.8333, 0.1667, 0.5262], ["Ga", 0.0, 0.5, 0.4847], ["Ga", 0.1667, 0.8333, 0.4847], ["Ga", 0.0, 0.0, 0.4847], ["Ga", 0.1667, 0.3333, 0.4847], ["Ga", 0.3333, 0.6667, 0.4847], ["Ga", 0.3333, 0.1667, 0.4847], ["Ga", 0.5, 0.5, 0.4847], ["Ga", 0.6667, 0.8333, 0.4847], ["Ga", 0.5, 0.0, 0.4847], ["Ga", 0.6667, 0.3333, 0.4847], ["Ga", 0.8333, 0.6667, 0.4847], ["Ga", 0.8333, 0.1667, 0.4847], ["N", 0.1667, 0.6667, 0.4711], ["N", 0.3333, 1.0, 0.4711], ["N", 0.1667, 0.1667, 0.4711], ["N", 0.3333, 0.5, 0.4711], ["N", 0.5, 0.8333, 0.4711], ["N", 0.5, 0.3333, 0.4711], ["N", 0.6667, 0.6667, 0.4711], ["N", 0.8333, 1.0, 0.4711], ["N", 0.6667, 0.1667, 0.4711], ["N", 0.8333, 0.5, 0.4711], ["N", 0.0, 0.8333, 0.4711], ["N", 1.0, 0.3333, 0.4711], ["Ga", 0.1667, 0.6667, 0.4296], ["Ga", 0.3333, 1.0, 0.4296], ["Ga", 0.1667, 0.1667, 0.4296], ["Ga", 0.3333, 0.5, 0.4296], ["Ga", 0.5, 0.8333, 0.4296], ["Ga", 0.5, 0.3333, 0.4296], ["Ga", 0.6667, 0.6667, 0.4296], ["Ga", 0.8333, 1.0, 0.4296], ["Ga", 0.6667, 0.1667, 0.4296], ["Ga", 0.8333, 0.5, 0.4296], ["Ga", 0.0, 0.8333, 0.4296], ["Ga", 1.0, 0.3333, 0.4296], ["N", 0.0, 0.5, 0.4161], ["N", 0.1667, 0.8333, 0.4161], ["N", 0.0, 0.0, 0.4161], ["N", 0.1667, 0.3333, 0.4161], ["N", 0.3333, 0.6667, 0.4161], ["N", 0.3333, 0.1667, 0.4161], ["N", 0.5, 0.5, 0.4161], ["N", 0.6667, 0.8333, 0.4161], ["N", 0.5, 0.0, 0.4161], ["N", 0.6667, 0.3333, 0.4161], ["N", 0.8333, 0.6667, 0.4161], ["N", 0.8333, 0.1667, 0.4161], ["Ga", 0.0, 0.5, 0.3746], ["Ga", 0.1667, 0.8333, 0.3746], ["Ga", 0.0, 0.0, 0.3746], ["Ga", 0.1667, 0.3333, 0.3746], ["Ga", 0.3333, 0.6667, 0.3746], ["Ga", 0.3333, 0.1667, 0.3746], ["Ga", 0.5, 0.5, 0.3746], ["Ga", 0.6667, 0.8333, 0.3746], ["Ga", 0.5, 0.0, 0.3746], ["Ga", 0.6667, 0.3333, 0.3746], ["Ga", 0.8333, 0.6667, 0.3746], ["Ga", 0.8333, 0.1667, 0.3746], ["N", 0.1667, 0.6667, 0.361], ["N", 0.3333, 1.0, 0.361], ["N", 0.1667, 0.1667, 0.361], ["N", 0.3333, 0.5, 0.361], ["N", 0.5, 0.8333, 0.361], ["N", 0.5, 0.3333, 0.361], ["N", 0.6667, 0.6667, 0.361], ["N", 0.8333, 1.0, 0.361], ["N", 0.6667, 0.1667, 0.361], ["N", 0.8333, 0.5, 0.361], ["N", 0.0, 0.8333, 0.361], ["N", 1.0, 0.3333, 0.361], ["H", 0.3333, 1.0, 0.3394], ["H", 0.1667, 0.1667, 0.3394], ["H", 0.3333, 0.5, 0.3394], ["H", 0.5, 0.8333, 0.3394], ["H", 0.6667, 0.6667, 0.3394], ["H", 0.6667, 0.1667, 0.3394], ["H", 0.8333, 0.5, 0.3394], ["H", 0.0, 0.8333, 0.3394], ["H", 1.0, 0.3333, 0.3394], ["Ga", 0.9973, 0.5002, 0.0012], ["Ga", 0.1597, 0.8346, 0.0023], ["Ga", 0.0001, 0.0042, 0.9969], ["Ga", 0.1644, 0.3314, 0.9995], ["Ga", 0.3294, 0.6609, 0.9997], ["Ga", 0.3344, 0.1654, 0.9982], ["Ga", 0.5001, 0.4996, 0.0031], ["Ga", 0.6672, 0.8313, 0.998], ["Ga", 0.4949, 0.9948, 0.0029], ["Ga", 0.6659, 0.3391, 0.0015], ["Ga", 0.8317, 0.6687, 0.0003], ["Ga", 0.8291, 0.1659, 0.9995], ["N", 0.1664, 0.6683, 0.0135], ["N", 0.3303, 0.9991, 0.0143], ["N", 0.1668, 0.1663, 0.0131], ["N", 0.3296, 0.4988, 0.0143], ["N", 0.4982, 0.8277, 0.013], ["N", 0.497, 0.3304, 0.0146], ["N", 0.6665, 0.668, 0.0143], ["N", 0.8311, 0.9998, 0.0123], ["N", 0.6626, 0.1661, 0.0131], ["N", 0.8338, 0.5033, 0.0145], ["N", 0.9962, 0.837, 0.0137], ["N", 0.9965, 0.3316, 0.0133], ["Ga", 0.1672, 0.667, 0.0552], ["Ga", 0.3328, 0.0009, 0.0555], ["Ga", 0.1666, 0.1662, 0.0542], ["Ga", 0.3322, 0.4996, 0.0554], ["Ga", 0.5003, 0.8316, 0.0549], ["Ga", 0.4989, 0.332, 0.0555], ["Ga", 0.6672, 0.6675, 0.0553], ["Ga", 0.8336, 0.9997, 0.0541], ["Ga", 0.667, 0.167, 0.0551], ["Ga", 0.8337, 0.5009, 0.0555], ["Ga", 0.9991, 0.8345, 0.055], ["Ga", 0.9999, 0.3328, 0.0548], ["N", 0.0, 0.5, 0.0686], ["N", 0.1667, 0.8333, 0.0686], ["N", 0.0, 0.0, 0.0686], ["N", 0.1667, 0.3333, 0.0686], ["N", 0.3333, 0.6667, 0.0686], ["N", 0.3333, 0.1667, 0.0686], ["N", 0.5, 0.5, 0.0686], ["N", 0.6667, 0.8333, 0.0686], ["N", 0.5, 0.0, 0.0686], ["N", 0.6667, 0.3333, 0.0686], ["N", 0.8333, 0.6667, 0.0686], ["N", 0.8333, 0.1667, 0.0686], ["Ga", 0.0, 0.5, 0.1101], ["Ga", 0.1667, 0.8333, 0.1101], ["Ga", 0.0, 0.0, 0.1101], ["Ga", 0.1667, 0.3333, 0.1101], ["Ga", 0.3333, 0.6667, 0.1101], ["Ga", 0.3333, 0.1667, 0.1101], ["Ga", 0.5, 0.5, 0.1101], ["Ga", 0.6667, 0.8333, 0.1101], ["Ga", 0.5, 0.0, 0.1101], ["Ga", 0.6667, 0.3333, 0.1101], ["Ga", 0.8333, 0.6667, 0.1101], ["Ga", 0.8333, 0.1667, 0.1101], ["N", 0.1667, 0.6667, 0.1237], ["N", 0.3333, 1.0, 0.1237], ["N", 0.1667, 0.1667, 0.1237], ["N", 0.3333, 0.5, 0.1237], ["N", 0.5, 0.8333, 0.1237], ["N", 0.5, 0.3333, 0.1237], ["N", 0.6667, 0.6667, 0.1237], ["N", 0.8333, 1.0, 0.1237], ["N", 0.6667, 0.1667, 0.1237], ["N", 0.8333, 0.5, 0.1237], ["N", 0.0, 0.8333, 0.1237], ["N", 1.0, 0.3333, 0.1237], ["Ga", 0.1667, 0.6667, 0.1652], ["Ga", 0.3333, 1.0, 0.1652], ["Ga", 0.1667, 0.1667, 0.1652], ["Ga", 0.3333, 0.5, 0.1652], ["Ga", 0.5, 0.8333, 0.1652], ["Ga", 0.5, 0.3333, 0.1652], ["Ga", 0.6667, 0.6667, 0.1652], ["Ga", 0.8333, 1.0, 0.1652], ["Ga", 0.6667, 0.1667, 0.1652], ["Ga", 0.8333, 0.5, 0.1652], ["Ga", 0.0, 0.8333, 0.1652], ["Ga", 1.0, 0.3333, 0.1652], ["N", 0.0, 0.5, 0.1787], ["N", 0.1667, 0.8333, 0.1787], ["N", 0.0, 0.0, 0.1787], ["N", 0.1667, 0.3333, 0.1787], ["N", 0.3333, 0.6667, 0.1787], ["N", 0.3333, 0.1667, 0.1787], ["N", 0.5, 0.5, 0.1787], ["N", 0.6667, 0.8333, 0.1787], ["N", 0.5, 0.0, 0.1787], ["N", 0.6667, 0.3333, 0.1787], ["N", 0.8333, 0.6667, 0.1787], ["N", 0.8333, 0.1667, 0.1787], ["Ga", 0.0, 0.5, 0.2202], ["Ga", 0.1667, 0.8333, 0.2202], ["Ga", 0.0, 0.0, 0.2202], ["Ga", 0.1667, 0.3333, 0.2202], ["Ga", 0.3333, 0.6667, 0.2202], ["Ga", 0.3333, 0.1667, 0.2202], ["Ga", 0.5, 0.5, 0.2202], ["Ga", 0.6667, 0.8333, 0.2202], ["Ga", 0.5, 0.0, 0.2202], ["Ga", 0.6667, 0.3333, 0.2202], ["Ga", 0.8333, 0.6667, 0.2202], ["Ga", 0.8333, 0.1667, 0.2202], ["N", 0.1667, 0.6667, 0.2338], ["N", 0.3333, 1.0, 0.2338], ["N", 0.1667, 0.1667, 0.2338], ["N", 0.3333, 0.5, 0.2338], ["N", 0.5, 0.8333, 0.2338], ["N", 0.5, 0.3333, 0.2338], ["N", 0.6667, 0.6667, 0.2338], ["N", 0.8333, 1.0, 0.2338], ["N", 0.6667, 0.1667, 0.2338], ["N", 0.8333, 0.5, 0.2338], ["N", 0.0, 0.8333, 0.2338], ["N", 1.0, 0.3333, 0.2338], ["H", 0.3333, 1.0, 0.2554], ["H", 0.1667, 0.1667, 0.2554], ["H", 0.3333, 0.5, 0.2554], ["H", 0.5, 0.8333, 0.2554], ["H", 0.6667, 0.6667, 0.2554], ["H", 0.6667, 0.1667, 0.2554], ["H", 0.8333, 0.5, 0.2554], ["H", 0.0, 0.8333, 0.2554], ["H", 1.0, 0.3333, 0.2554], ["O", 0.2589, 0.0923, 0.7325], ["Y", 0.4153, 0.9743, 0.7482], ["O", 0.2462, 0.3353, 0.8027], ["N", 0.312, 0.6598, 0.955], ["O", 0.8382, 0.6734, 0.9615], ["Ga", 0.339, 0.3317, 0.9492], ["O", 0.5982, 0.7611, 0.8977], ["Ga", 0.6776, 0.9495, 0.8869], ["N", 0.9115, 0.5356, 0.6788], ["O", 0.7413, 0.3311, 0.905], ["Ga", 0.4431, 0.3065, 0.6466], ["O", 0.589, 0.046, 0.8991], ["O", 0.8113, 0.1639, 0.9595], ["N", 0.311, 0.2634, 0.6773], ["Ga", 0.345, 0.9717, 0.8078], ["Ga", 0.9323, 0.6501, 0.7103], ["Y", 0.7177, 0.0948, 0.8224], ["N", 0.0073, 0.0128, 0.9564], ["O", 0.0462, 0.408, 0.9109], ["Ga", 0.8022, 0.0585, 0.7638], ["O", 0.4032, 0.7593, 0.7508], ["N", 0.5093, 0.972, 0.7961], ["Y", 0.5813, 0.7999, 0.7211], ["Y", 0.9804, 0.1853, 0.934], ["O", 0.2273, 0.8785, 0.7754], ["O", 0.3076, 0.145, 0.6298], ["Ga", 0.9839, 0.971, 0.8062], ["Y", 0.6875, 0.655, 0.7811], ["Ga", 0.1449, 0.4894, 0.9444], ["O", 0.687, 0.8336, 0.6321], ["Y", 0.1964, 0.5911, 0.7346], ["O", 0.6668, 0.8105, 0.9587], ["Y", 0.0736, 0.9076, 0.7477], ["O", 0.6049, 0.6375, 0.7388], ["Ga", 0.7216, 0.4616, 0.6675], ["O", 0.1613, 0.8045, 0.6367], ["O", 0.6007, 0.3223, 0.6946], ["O", 0.0501, 0.5341, 0.7748], ["Y", 0.5516, 0.678, 0.8511], ["O", 0.655, 0.5804, 0.6818], ["O", 0.7845, 0.5382, 0.7358], ["O", 0.7273, 0.9325, 0.6828], ["O", 0.4041, 0.7232, 0.691], ["O", 0.1397, 0.9538, 0.9067], ["O", 0.0135, 0.1621, 0.6816], ["O", 0.0029, 0.491, 0.6294], ["Y", 0.8333, 0.8116, 0.6639], ["Y", 0.4929, 0.6441, 0.9355], ["Ga", 0.853, 0.6553, 0.866], ["O", 0.1284, 0.0653, 0.782], ["Y", 0.3506, 0.5315, 0.6631], ["O", 0.8184, 0.2255, 0.7795], ["Y", 0.9514, 0.3967, 0.8685], ["O", 0.7053, 0.6179, 0.844], ["Ga", 0.6045, 0.4944, 0.7189], ["O", 0.4771, 0.9719, 0.9627], ["O", 0.9232, 0.7939, 0.7885], ["O", 0.5179, 0.6721, 0.8059], ["O", 0.6647, 0.0293, 0.7311], ["O", 0.8024, 0.2259, 0.6937], ["O", 0.5676, 0.2036, 0.746], ["O", 0.1686, 0.8501, 0.9614], ["Ga", 0.3977, 0.2005, 0.7053], ["Ga", 0.5082, 0.8085, 0.7859], ["O", 0.9848, 0.944, 0.8461], ["O", 0.0066, 0.9957, 0.6362], ["Y", 0.7555, 0.381, 0.7676], ["O", 0.8918, 0.0703, 0.8016], ["O", 0.9292, 0.8176, 0.7057], ["O", 0.1794, 0.3961, 0.7506], ["O", 0.8348, 0.6628, 0.9033], ["Ga", 0.358, 0.3163, 0.8838], ["O", 0.6279, 0.3448, 0.6362], ["Y", 0.587, 0.3779, 0.828], ["O", 0.4914, 0.4925, 0.9646], ["Y", 0.2096, 0.0104, 0.8645], ["O", 0.5641, 0.4214, 0.7849], ["N", 0.1736, 0.2099, 0.8685], ["O", 0.682, 0.3536, 0.9627], ["Y", 0.3425, 0.2512, 0.7752], ["N", 0.173, 0.3428, 0.9588], ["O", 0.6942, 0.2635, 0.846], ["Ga", 0.8483, 0.0907, 0.7043], ["O", 0.4425, 0.0403, 0.6986], ["O", 0.468, 0.475, 0.6323], ["O", 0.8634, 0.0089, 0.9008], ["O", 0.1131, 0.7325, 0.7246], ["O", 0.8781, 0.1749, 0.8588], ["Y", 0.8437, 0.8292, 0.9319], ["O", 0.1677, 0.4504, 0.6932], ["Ga", 0.1472, 0.1616, 0.6524], ["Y", 0.9799, 0.3443, 0.6635], ["Y", 0.8415, 0.5133, 0.936], ["O", 0.0044, 0.5088, 0.9618], ["O", 0.4027, 0.1627, 0.8133], ["O", 0.3316, 0.6729, 0.6348], ["Y", 0.0322, 0.6729, 0.8066], ["O", 0.1569, 0.3268, 0.6352], ["O", 0.6873, 0.8653, 0.7683], ["O", 0.4195, 0.4415, 0.8527], ["Ga", 0.633, 0.1749, 0.7106], ["O", 0.1105, 0.4304, 0.8365], ["O", 0.6415, 0.9082, 0.8493], ["Y", 0.1741, 0.2698, 0.7162], ["O", 0.9738, 0.6034, 0.8547], ["N", 0.343, 0.1674, 0.9571], ["O", 0.8289, 0.1614, 0.634], ["Ga", 0.6075, 0.2046, 0.8803], ["O", 0.3942, 0.4261, 0.9141], ["O", 0.5264, 0.9844, 0.6359], ["O", 0.9437, 0.0967, 0.7371], ["O", 0.4223, 0.3575, 0.729], ["O", 0.852, 0.6653, 0.6331], ["O", 0.2109, 0.8639, 0.834], ["Ga", 0.3118, 0.8239, 0.953], ["Y", 0.3528, 0.8515, 0.6635], ["Ga", 0.0009, 0.6402, 0.6462], ["O", 0.8081, 0.4993, 0.8057], ["Ga", 0.6927, 0.9909, 0.6469], ["O", 0.4373, 0.2013, 0.878], ["Y", 0.0596, 0.3465, 0.7889], ["Ga", 0.226, 0.3526, 0.8398], ["Y", 0.6275, 0.163, 0.9418], ["Ga", 0.9769, 0.0871, 0.8669], ["Ga", 0.1729, 0.0148, 0.9436]]}, "structure_after_r2scan": {"lattice_angstrom": [[9.567, 5.524, 0.0], [-9.567, 5.524, 0.0], [0.0, 0.0, 47.171]], "sites_fractional": [["Ga", 0.0006, 0.4969, 0.5911], ["Ga", 0.1668, 0.8309, 0.5964], ["Ga", 0.9996, 0.9988, 0.5964], ["Ga", 0.1664, 0.3331, 0.5955], ["Ga", 0.3318, 0.6671, 0.5958], ["Ga", 0.3277, 0.1599, 0.5915], ["Ga", 0.4951, 0.4968, 0.5939], ["Ga", 0.667, 0.8287, 0.5935], ["Ga", 0.5045, 0.9982, 0.5957], ["Ga", 0.6623, 0.3349, 0.5963], ["Ga", 0.8333, 0.6653, 0.594], ["Ga", 0.835, 0.1673, 0.5945], ["N", 0.1675, 0.6679, 0.5806], ["N", 0.335, 0.9933, 0.5819], ["N", 0.1618, 0.165, 0.5807], ["N", 0.3301, 0.5005, 0.5812], ["N", 0.5008, 0.8316, 0.5812], ["N", 0.4973, 0.3305, 0.5806], ["N", 0.6653, 0.6616, 0.581], ["N", 0.8341, 0.9992, 0.5812], ["N", 0.6663, 0.1693, 0.5825], ["N", 0.8296, 0.4966, 0.5811], ["N", 0.0023, 0.8338, 0.5818], ["N", 0.0002, 0.3296, 0.5803], ["Ga", 0.1679, 0.668, 0.5397], ["Ga", 0.3336, 0.9979, 0.54], ["Ga", 0.1649, 0.1666, 0.5397], ["Ga", 0.3323, 0.5002, 0.54], ["Ga", 0.4997, 0.8329, 0.54], ["Ga", 0.5004, 0.3335, 0.5396], ["Ga", 0.6664, 0.666, 0.5396], ["Ga", 0.8342, 0.0002, 0.54], ["Ga", 0.6664, 0.1674, 0.5404], ["Ga", 0.8319, 0.4991, 0.5397], ["Ga", 0.0011, 0.8342, 0.5403], ["Ga", 0.0004, 0.3321, 0.5394], ["N", 0.0, 0.5, 0.5262], ["N", 0.1667, 0.8333, 0.5262], ["N", 0.0, 0.0, 0.5262], ["N", 0.1667, 0.3333, 0.5262], ["N", 0.3333, 0.6667, 0.5262], ["N", 0.3333, 0.1667, 0.5262], ["N", 0.5, 0.5, 0.5262], ["N", 0.6667, 0.8333, 0.5262], ["N", 0.5, 0.0, 0.5262], ["N", 0.6667, 0.3333, 0.5262], ["N", 0.8333, 0.6667, 0.5262], ["N", 0.8333, 0.1667, 0.5262], ["Ga", 0.0, 0.5, 0.4847], ["Ga", 0.1667, 0.8333, 0.4847], ["Ga", 0.0, 0.0, 0.4847], ["Ga", 0.1667, 0.3333, 0.4847], ["Ga", 0.3333, 0.6667, 0.4847], ["Ga", 0.3333, 0.1667, 0.4847], ["Ga", 0.5, 0.5, 0.4847], ["Ga", 0.6667, 0.8333, 0.4847], ["Ga", 0.5, 0.0, 0.4847], ["Ga", 0.6667, 0.3333, 0.4847], ["Ga", 0.8333, 0.6667, 0.4847], ["Ga", 0.8333, 0.1667, 0.4847], ["N", 0.1667, 0.6667, 0.4711], ["N", 0.3333, 1.0, 0.4711], ["N", 0.1667, 0.1667, 0.4711], ["N", 0.3333, 0.5, 0.4711], ["N", 0.5, 0.8333, 0.4711], ["N", 0.5, 0.3333, 0.4711], ["N", 0.6667, 0.6667, 0.4711], ["N", 0.8333, 1.0, 0.4711], ["N", 0.6667, 0.1667, 0.4711], ["N", 0.8333, 0.5, 0.4711], ["N", 0.0, 0.8333, 0.4711], ["N", 1.0, 0.3333, 0.4711], ["Ga", 0.1667, 0.6667, 0.4296], ["Ga", 0.3333, 1.0, 0.4296], ["Ga", 0.1667, 0.1667, 0.4296], ["Ga", 0.3333, 0.5, 0.4296], ["Ga", 0.5, 0.8333, 0.4296], ["Ga", 0.5, 0.3333, 0.4296], ["Ga", 0.6667, 0.6667, 0.4296], ["Ga", 0.8333, 1.0, 0.4296], ["Ga", 0.6667, 0.1667, 0.4296], ["Ga", 0.8333, 0.5, 0.4296], ["Ga", 0.0, 0.8333, 0.4296], ["Ga", 1.0, 0.3333, 0.4296], ["N", 0.0, 0.5, 0.4161], ["N", 0.1667, 0.8333, 0.4161], ["N", 0.0, 0.0, 0.4161], ["N", 0.1667, 0.3333, 0.4161], ["N", 0.3333, 0.6667, 0.4161], ["N", 0.3333, 0.1667, 0.4161], ["N", 0.5, 0.5, 0.4161], ["N", 0.6667, 0.8333, 0.4161], ["N", 0.5, 0.0, 0.4161], ["N", 0.6667, 0.3333, 0.4161], ["N", 0.8333, 0.6667, 0.4161], ["N", 0.8333, 0.1667, 0.4161], ["Ga", 0.0, 0.5, 0.3746], ["Ga", 0.1667, 0.8333, 0.3746], ["Ga", 0.0, 0.0, 0.3746], ["Ga", 0.1667, 0.3333, 0.3746], ["Ga", 0.3333, 0.6667, 0.3746], ["Ga", 0.3333, 0.1667, 0.3746], ["Ga", 0.5, 0.5, 0.3746], ["Ga", 0.6667, 0.8333, 0.3746], ["Ga", 0.5, 0.0, 0.3746], ["Ga", 0.6667, 0.3333, 0.3746], ["Ga", 0.8333, 0.6667, 0.3746], ["Ga", 0.8333, 0.1667, 0.3746], ["N", 0.1667, 0.6667, 0.361], ["N", 0.3333, 1.0, 0.361], ["N", 0.1667, 0.1667, 0.361], ["N", 0.3333, 0.5, 0.361], ["N", 0.5, 0.8333, 0.361], ["N", 0.5, 0.3333, 0.361], ["N", 0.6667, 0.6667, 0.361], ["N", 0.8333, 1.0, 0.361], ["N", 0.6667, 0.1667, 0.361], ["N", 0.8333, 0.5, 0.361], ["N", 0.0, 0.8333, 0.361], ["N", 1.0, 0.3333, 0.361], ["H", 0.3333, 1.0, 0.3394], ["H", 0.1667, 0.1667, 0.3394], ["H", 0.3333, 0.5, 0.3394], ["H", 0.5, 0.8333, 0.3394], ["H", 0.6667, 0.6667, 0.3394], ["H", 0.6667, 0.1667, 0.3394], ["H", 0.8333, 0.5, 0.3394], ["H", 0.0, 0.8333, 0.3394], ["H", 1.0, 0.3333, 0.3394], ["Ga", 0.0004, 0.5021, 0.0014], ["Ga", 0.1629, 0.8366, 0.0017], ["Ga", 0.0046, 0.006, 0.9963], ["Ga", 0.1678, 0.3332, 0.9995], ["Ga", 0.3324, 0.6643, 0.9996], ["Ga", 0.3376, 0.1685, 0.9982], ["Ga", 0.5034, 0.5031, 0.0033], ["Ga", 0.6702, 0.8334, 0.9985], ["Ga", 0.4981, 0.9977, 0.0024], ["Ga", 0.6686, 0.3408, 0.001], ["Ga", 0.834, 0.6704, 0.0004], ["Ga", 0.8335, 0.1678, 0.9991], ["N", 0.1692, 0.6709, 0.0136], ["N", 0.3333, 0.0012, 0.0141], ["N", 0.1694, 0.168, 0.0132], ["N", 0.3323, 0.5018, 0.0143], ["N", 0.501, 0.8308, 0.013], ["N", 0.5008, 0.3336, 0.0146], ["N", 0.6697, 0.6707, 0.0147], ["N", 0.8354, 0.0021, 0.0121], ["N", 0.6663, 0.1679, 0.0128], ["N", 0.8363, 0.5047, 0.0144], ["N", 0.9996, 0.8388, 0.0135], ["N", 0.9996, 0.3335, 0.0133], ["Ga", 0.1675, 0.6675, 0.0551], ["Ga", 0.3331, 0.001, 0.0553], ["Ga", 0.1667, 0.1663, 0.0542], ["Ga", 0.3324, 0.5, 0.0553], ["Ga", 0.5004, 0.832, 0.0548], ["Ga", 0.4994, 0.3323, 0.0554], ["Ga", 0.6677, 0.6679, 0.0554], ["Ga", 0.8344, 0.0001, 0.0539], ["Ga", 0.6674, 0.1672, 0.0549], ["Ga", 0.8337, 0.5011, 0.0554], ["Ga", 0.9996, 0.8348, 0.0548], ["Ga", 0.0002, 0.3328, 0.0548], ["N", 0.0, 0.5, 0.0686], ["N", 0.1667, 0.8333, 0.0686], ["N", 0.0, 0.0, 0.0686], ["N", 0.1667, 0.3333, 0.0686], ["N", 0.3333, 0.6667, 0.0686], ["N", 0.3333, 0.1667, 0.0686], ["N", 0.5, 0.5, 0.0686], ["N", 0.6667, 0.8333, 0.0686], ["N", 0.5, 0.0, 0.0686], ["N", 0.6667, 0.3333, 0.0686], ["N", 0.8333, 0.6667, 0.0686], ["N", 0.8333, 0.1667, 0.0686], ["Ga", 0.0, 0.5, 0.1101], ["Ga", 0.1667, 0.8333, 0.1101], ["Ga", 0.0, 0.0, 0.1101], ["Ga", 0.1667, 0.3333, 0.1101], ["Ga", 0.3333, 0.6667, 0.1101], ["Ga", 0.3333, 0.1667, 0.1101], ["Ga", 0.5, 0.5, 0.1101], ["Ga", 0.6667, 0.8333, 0.1101], ["Ga", 0.5, 0.0, 0.1101], ["Ga", 0.6667, 0.3333, 0.1101], ["Ga", 0.8333, 0.6667, 0.1101], ["Ga", 0.8333, 0.1667, 0.1101], ["N", 0.1667, 0.6667, 0.1237], ["N", 0.3333, 1.0, 0.1237], ["N", 0.1667, 0.1667, 0.1237], ["N", 0.3333, 0.5, 0.1237], ["N", 0.5, 0.8333, 0.1237], ["N", 0.5, 0.3333, 0.1237], ["N", 0.6667, 0.6667, 0.1237], ["N", 0.8333, 1.0, 0.1237], ["N", 0.6667, 0.1667, 0.1237], ["N", 0.8333, 0.5, 0.1237], ["N", 0.0, 0.8333, 0.1237], ["N", 1.0, 0.3333, 0.1237], ["Ga", 0.1667, 0.6667, 0.1652], ["Ga", 0.3333, 1.0, 0.1652], ["Ga", 0.1667, 0.1667, 0.1652], ["Ga", 0.3333, 0.5, 0.1652], ["Ga", 0.5, 0.8333, 0.1652], ["Ga", 0.5, 0.3333, 0.1652], ["Ga", 0.6667, 0.6667, 0.1652], ["Ga", 0.8333, 1.0, 0.1652], ["Ga", 0.6667, 0.1667, 0.1652], ["Ga", 0.8333, 0.5, 0.1652], ["Ga", 0.0, 0.8333, 0.1652], ["Ga", 1.0, 0.3333, 0.1652], ["N", 0.0, 0.5, 0.1787], ["N", 0.1667, 0.8333, 0.1787], ["N", 0.0, 0.0, 0.1787], ["N", 0.1667, 0.3333, 0.1787], ["N", 0.3333, 0.6667, 0.1787], ["N", 0.3333, 0.1667, 0.1787], ["N", 0.5, 0.5, 0.1787], ["N", 0.6667, 0.8333, 0.1787], ["N", 0.5, 0.0, 0.1787], ["N", 0.6667, 0.3333, 0.1787], ["N", 0.8333, 0.6667, 0.1787], ["N", 0.8333, 0.1667, 0.1787], ["Ga", 0.0, 0.5, 0.2202], ["Ga", 0.1667, 0.8333, 0.2202], ["Ga", 0.0, 0.0, 0.2202], ["Ga", 0.1667, 0.3333, 0.2202], ["Ga", 0.3333, 0.6667, 0.2202], ["Ga", 0.3333, 0.1667, 0.2202], ["Ga", 0.5, 0.5, 0.2202], ["Ga", 0.6667, 0.8333, 0.2202], ["Ga", 0.5, 0.0, 0.2202], ["Ga", 0.6667, 0.3333, 0.2202], ["Ga", 0.8333, 0.6667, 0.2202], ["Ga", 0.8333, 0.1667, 0.2202], ["N", 0.1667, 0.6667, 0.2338], ["N", 0.3333, 1.0, 0.2338], ["N", 0.1667, 0.1667, 0.2338], ["N", 0.3333, 0.5, 0.2338], ["N", 0.5, 0.8333, 0.2338], ["N", 0.5, 0.3333, 0.2338], ["N", 0.6667, 0.6667, 0.2338], ["N", 0.8333, 1.0, 0.2338], ["N", 0.6667, 0.1667, 0.2338], ["N", 0.8333, 0.5, 0.2338], ["N", 0.0, 0.8333, 0.2338], ["N", 1.0, 0.3333, 0.2338], ["H", 0.3333, 1.0, 0.2554], ["H", 0.1667, 0.1667, 0.2554], ["H", 0.3333, 0.5, 0.2554], ["H", 0.5, 0.8333, 0.2554], ["H", 0.6667, 0.6667, 0.2554], ["H", 0.6667, 0.1667, 0.2554], ["H", 0.8333, 0.5, 0.2554], ["H", 0.0, 0.8333, 0.2554], ["H", 1.0, 0.3333, 0.2554], ["O", 0.2813, 0.0787, 0.7335], ["Y", 0.426, 0.9825, 0.7481], ["O", 0.2464, 0.3302, 0.8028], ["N", 0.3175, 0.6655, 0.9554], ["O", 0.8388, 0.6749, 0.9618], ["Ga", 0.3479, 0.3393, 0.9495], ["O", 0.6123, 0.7725, 0.8987], ["Ga", 0.6936, 0.9608, 0.8863], ["N", 0.9096, 0.5386, 0.6788], ["O", 0.7559, 0.3423, 0.9045], ["Ga", 0.4424, 0.3073, 0.647], ["O", 0.6046, 0.0588, 0.898], ["O", 0.8223, 0.1668, 0.9591], ["N", 0.3104, 0.2611, 0.6776], ["Ga", 0.3508, 0.9659, 0.8081], ["Ga", 0.9305, 0.651, 0.7104], ["Y", 0.7253, 0.1008, 0.8224], ["N", 0.0151, 0.0146, 0.9556], ["O", 0.0583, 0.4142, 0.9109], ["Ga", 0.8054, 0.0649, 0.7633], ["O", 0.4115, 0.7643, 0.7511], ["N", 0.5178, 0.9735, 0.7966], ["Y", 0.587, 0.8016, 0.7213], ["Y", 0.9919, 0.1894, 0.9331], ["O", 0.2332, 0.8763, 0.7758], ["O", 0.3078, 0.1478, 0.6297], ["Ga", 0.9926, 0.9813, 0.8042], ["Y", 0.6979, 0.653, 0.7803], ["Ga", 0.1518, 0.4931, 0.9448], ["O", 0.6877, 0.8357, 0.6321], ["Y", 0.202, 0.5983, 0.7353], ["O", 0.6701, 0.8145, 0.9594], ["Y", 0.0825, 0.9061, 0.7471], ["O", 0.5977, 0.6323, 0.7393], ["Ga", 0.7208, 0.4671, 0.6673], ["O", 0.1634, 0.8068, 0.6369], ["O", 0.601, 0.3288, 0.695], ["O", 0.0413, 0.5308, 0.7747], ["Y", 0.5625, 0.6861, 0.8515], ["O", 0.6525, 0.5844, 0.682], ["O", 0.7833, 0.5436, 0.7363], ["O", 0.7312, 0.9377, 0.6826], ["O", 0.4097, 0.7284, 0.6911], ["O", 0.1851, 0.9796, 0.9051], ["O", 0.0164, 0.167, 0.6815], ["O", 0.0035, 0.4945, 0.6295], ["Y", 0.8362, 0.8162, 0.664], ["Y", 0.498, 0.6511, 0.9355], ["Ga", 0.8609, 0.6505, 0.8675], ["O", 0.1293, 0.0725, 0.7781], ["Y", 0.3567, 0.5389, 0.6633], ["O", 0.8196, 0.2301, 0.7801], ["Y", 0.9636, 0.4011, 0.8688], ["O", 0.7049, 0.6099, 0.8489], ["Ga", 0.6002, 0.4918, 0.719], ["O", 0.4836, 0.9792, 0.9622], ["O", 0.9333, 0.8037, 0.7875], ["O", 0.5368, 0.6799, 0.8062], ["O", 0.6694, 0.0334, 0.7308], ["O", 0.8083, 0.2346, 0.6935], ["O", 0.5811, 0.2123, 0.7461], ["O", 0.1748, 0.8546, 0.961], ["Ga", 0.3983, 0.1988, 0.7051], ["Ga", 0.5213, 0.8127, 0.7857], ["O", 0.0051, 0.9613, 0.8439], ["O", 0.0064, 0.9975, 0.6361], ["Y", 0.7662, 0.3909, 0.7685], ["O", 0.9002, 0.0806, 0.8011], ["O", 0.9329, 0.822, 0.7055], ["O", 0.1852, 0.4058, 0.7508], ["O", 0.8597, 0.6764, 0.9046], ["Ga", 0.366, 0.3283, 0.8837], ["O", 0.6279, 0.3476, 0.6362], ["Y", 0.5862, 0.3825, 0.8291], ["O", 0.4979, 0.501, 0.9649], ["Y", 0.2316, 0.0284, 0.8614], ["O", 0.5635, 0.4152, 0.7857], ["N", 0.1823, 0.2215, 0.8692], ["O", 0.6888, 0.3542, 0.9624], ["Y", 0.3468, 0.2493, 0.7753], ["N", 0.1791, 0.346, 0.9591], ["O", 0.7041, 0.2733, 0.8445], ["Ga", 0.8505, 0.0967, 0.7041], ["O", 0.4544, 0.0455, 0.6973], ["O", 0.4673, 0.4753, 0.6324], ["O", 0.8772, 0.0117, 0.9002], ["O", 0.1113, 0.7301, 0.7243], ["O", 0.8833, 0.1775, 0.8597], ["Y", 0.8434, 0.8311, 0.9323], ["O", 0.1718, 0.4563, 0.6933], ["Ga", 0.1474, 0.1636, 0.6526], ["Y", 0.9837, 0.349, 0.6633], ["Y", 0.8502, 0.519, 0.9365], ["O", 0.0106, 0.5114, 0.9623], ["O", 0.3925, 0.1529, 0.8157], ["O", 0.3338, 0.6758, 0.6348], ["Y", 0.0368, 0.6787, 0.8066], ["O", 0.1583, 0.3286, 0.6351], ["O", 0.698, 0.8705, 0.7672], ["O", 0.4216, 0.4529, 0.8525], ["Ga", 0.6396, 0.1833, 0.7104], ["O", 0.1132, 0.4333, 0.8353], ["O", 0.6544, 0.9142, 0.8492], ["Y", 0.176, 0.2793, 0.7164], ["O", 0.977, 0.5986, 0.8539], ["N", 0.3494, 0.1747, 0.9577], ["O", 0.831, 0.1641, 0.6339], ["Ga", 0.6229, 0.219, 0.8795], ["O", 0.4033, 0.4353, 0.9145], ["O", 0.5276, 0.9858, 0.6356], ["O", 0.9497, 0.1155, 0.7368], ["O", 0.4164, 0.3519, 0.7295], ["O", 0.8523, 0.6682, 0.6332], ["O", 0.2168, 0.8608, 0.8347], ["Ga", 0.3187, 0.8306, 0.9519], ["Y", 0.3561, 0.8559, 0.6638], ["Ga", 0.0012, 0.6433, 0.6465], ["O", 0.8081, 0.5266, 0.8041], ["Ga", 0.6946, 0.994, 0.6469], ["O", 0.4607, 0.2297, 0.8754], ["Y", 0.0616, 0.3453, 0.7884], ["Ga", 0.2313, 0.3592, 0.8395], ["Y", 0.6399, 0.1668, 0.941], ["Ga", 0.9887, 0.0939, 0.8661], ["Ga", 0.1844, 0.0214, 0.9425]]}, "definitions": "The barrier for holes is the channel's valence edge less the insulator's, and that for electrons is the insulator's conduction edge less the channel's. By our own rule, the glass's valence edge passes over one filled level for every 20 anions, which in oxides usually puts it 0.2 to 0.7 eV under the highest, and with nitrogen can put it further. Its conduction edge passes over up to as many empty levels that are spread over fewer than ten atoms.", "run_times": ["r²SCAN and HSE06 on the channel's crystal (4 atoms): 11 s on 16 vCPUs (Intel Xeon).", "melt, quench and vibrations of the glass with PET-MAD, 6 runs (112 atoms): 2,056 to 2,208 s each on 4 vCPUs (AMD EPYC).", "r²SCAN relaxation of the glass in the DFT code, 6 runs (112 atoms): 217 to 766 s each on 16 vCPUs (Intel Xeon).", "levels of the glass in the DFT code, once with HSE06 and twice with dielectric-dependent PBE0, 6 runs (112 atoms): 439 to 732 s each on 16 vCPUs (Intel Xeon).", "melt and quench of the insulator on the channel with PET-MAD, 10 runs (293 atoms): 1,426 to 2,333 s each on 16 vCPUs (AMD EPYC).", "r²SCAN relaxation of the stack in the DFT code, 10 runs (383 atoms): 389 to 829 s each on 16 vCPUs (Intel Xeon)."]}